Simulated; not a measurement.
{"formula": "Ti2TaRh", "space_group": "P4/mmm", "property": "relaxed structure and formation energy", "method": {"name": "r²SCAN", "program": "dft", "known_error": "On alloys and other crystals with few anions or none in our tests, it missed measured formation enthalpies by 0.05 eV per atom and volumes by 1.5% on average. Its competing phases and elements may have used any of our builds. Put on one zero, their energies agreed within 0.13 meV per atom in nine of ten, but about one magnetic run in fifty ended in another state."}, "notes": ["A learned potential took the relaxation's first steps, and DFT finished it. No distortion of lower symmetry was looked for, except any that an order of spins or orbitals brings, so the crystal may be unstable against one.", "The values with spin–orbit coupling rest on a further run, with no atom moved. All the others leave it out.", "The hull is built from a list of measured and predicted phases of these elements, in the same method. Most of those were relaxed by a learned potential and then loosely by DFT, which in a few left the potential's cell as it was.", "In our tests the cohesive energies of 22 transition metals missed by 0.4 eV per atom on average, and a compound carries its elements' errors in proportion.", "The states at the Fermi level are averaged over about 0.1 eV.", "The formation energy is relative to ω-Ti (lower in r²SCAN than its usual form), bcc Ta and fcc Rh.", "Our list of phases has no other structure of this formula, so none was compared."], "structure": {"cell": {"a": 3.094, "c": 6.684}, "sites": [["Ti", "2g", 0, 0, 0.2664], ["Ta", "1c", 0.5, 0.5, 0], ["Rh", "1d", 0.5, 0.5, 0.5]], "relaxed_in": "r²SCAN", "before_relaxation": {"source": "a calculated one from the Alexandria database", "space_group": "P4/mmm", "cell": {"a": 3.114, "c": 6.676}, "sites": [["Ti", "2g", 0, 0, 0.2644], ["Ta", "1c", 0.5, 0.5, 0], ["Rh", "1d", 0.5, 0.5, 0.5]]}}, "values": {"formation_energy_eV_per_atom": -0.46, "energy_above_hull_meV_per_atom": 43, "cohesive_energy_eV_per_atom": 6.15, "band_gap_eV": 0.0, "states_at_fermi_level_per_eV_per_atom": 0.85, "unenhanced_sommerfeld_coefficient_mJ_per_K2_per_mol_of_atoms": 2.01, "density_g_per_cm3": 9.85, "volume_Å3_per_atom": 16.0, "magnetic_order": "none", "formation_energy_with_spin_orbit_eV_per_atom": -0.463, "band_gap_with_spin_orbit_eV": 0.0, "states_at_fermi_level_with_spin_orbit_per_eV_per_atom": 0.87, "dimensions_of_bonding": 3, "is_polar": false, "nearest_neighbours_Å": {"Ti–Rh": 2.69, "Ti–Ta": 2.82}, "neighbours": {"Ti": "4 Rh at 2.69 Å, 4 Ta at 2.82 Å and 5 Ti (4 at 3.09 and 1 at 3.12 Å)", "Ta": "8 Ti at 2.82 Å, 4 Ta at 3.09 Å and 2 Rh at 3.34 Å", "Rh": "8 Ti at 2.69 Å, 4 Rh at 3.09 Å and 2 Ta at 3.34 Å"}, "lowest_mixture_of_other_formulas": [{"formula": "Ti2Rh", "space_group": "I4/mmm", "share_of_atoms": 0.75, "formation_energy_eV_per_atom": -0.667, "structure_is_from": "the Materials Project"}, {"formula": "Ta", "space_group": "P-42_1m", "share_of_atoms": 0.25, "formation_energy_eV_per_atom": -0.01, "lies_below_the_elements_reference": true, "structure_is_from": "the Materials Project"}], "energy_above_that_mixture_meV_per_atom": 43}, "notes_on_the_results": {"notes": ["No lower state came from starting with parallel or opposed spins."]}, "run_times": {"relaxation_and_ground_state": ["The learned potential PET-MAD, first guess at the structure, which DFT may not use (4 atoms): 12 s on 4 vCPUs (Intel Xeon).", "r²SCAN single point, 17 runs: from 4 s (4 atoms, 486 k-points, light settings) to 15 s (8 atoms, 256 k-points, spin-polarised, light settings) on 4 vCPUs (AMD EPYC), summing to 2.4 min.", "r²SCAN relaxation (4 atoms, 576 k-points, 5 steps): 10 s on 4 vCPUs (AMD EPYC).", "r²SCAN relaxation (4 atoms, 3,150 k-points, 4 steps): 8 s on 16 vCPUs (AMD EPYC).", "r²SCAN single point with band energies (4 atoms, 648 k-points, bands at 306 k-points): 11 s on 4 vCPUs (AMD EPYC).", "r²SCAN single point with density of states (4 atoms, 2,250 k-points): 15 s on 4 vCPUs (AMD EPYC).", "r²SCAN+SOC single point with density of states (4 atoms, 2,250 k-points): 15 s on 16 vCPUs (AMD EPYC).", "Together these used 19 vCPU-minutes."]}}